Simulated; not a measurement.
{"what": "the Si 2p and O 1s XPS lines at a defect", "defect": "a dangling bond on Si, backed by two Si and one Ge", "place": "0.6 Å into the Si₀.₅Ge₀.₅ from interface 1, the upper (001) face of Si₀.₅Ge₀.₅ under SiO₂", "stack": "HfO₂/SiO₂ on Si₀.₅Ge₀.₅(001)", "series": ["XPS lines: the dangling bond left at site 104 in a stack of HfO₂/SiO₂ on Si(001), and in stacks of the same bonding, by the channel's share of Ge", "XPS lines: the dangling bonds of one stack, in a stack of HfO₂/SiO₂ on Si₀.₅Ge₀.₅(001)"], "model": "The clean cell has 289 atoms and is 10.9 × 10.9 Å in the plane. It repeats 16 Å of Si₀.₅Ge₀.₅, 6 Å of amorphous SiO₂, 10 Å of amorphous HfO₂ and 6 Å of amorphous SiO₂, with no vacuum. The cell is a periodic stack of 16 Å of Si₀.₅Ge₀.₅(001), at Si's r²SCAN lattice in the plane, and 10 Å of amorphous HfO₂, of about 9.5 g/cm³, with 6 Å of amorphous SiO₂ between them on each side. The alloy is ordered, and its outermost plane on each face is all Si. The channel's two faces have 24 Si–O and 4 Si–H bonds, and 2 Si–Si between their own atoms. The film has just enough oxygen to close every shell. The learned potentials NEP89 and PET-MAD melted the film and cooled it over about 160 ps, with restraints that kept the faces' chosen bonds, the layers and a small dipole, and kept it from crystallising. It was chosen from several such quenches for a clean gap and a weak field in the channel, in r²SCAN, as HfO₂/SiO₂ on Si(001), whose elements were then changed. r²SCAN made and undid 12 defects in it, to let it settle, and relaxed its atoms and its period. A real interface has many local structures, and this is only one model.", "method": "XPS binding energies by ΔSCF in VASP 6.6.1, with plane waves to 420 eV and PAW potentials, in the screened hybrid HSE06, the meta-GGA r²SCAN and the GGA PBEsol, each self-consistent. A binding energy is the total energy with one core electron taken from one atom, less the ground state's, with the atoms held. The valence electrons relax about the hole. The hole is spherical and has no spin, and the other core electrons are frozen, so there are no multiplets, spin–orbit splittings, satellites or widths. The structures were relaxed beforehand in our DFT code's HSE06. The runs have the one k-point (¼, ¼, ¼). The electron leaves the cell, and the hole's periodic images are removed by this study's own solution of Komsa and Pasquarello's model, with the layers' calculated optical permittivities. That leaves a lone hole at its nearest interface, with the thick layer on each side going on for ever, and with any layer of under 8.5 Å between them as it is. No layer has free carriers. The defect has the lowest form that a search found near its site, from starts that were built by rule or proposed by learned potentials. It's named as it was built, and its bonds show what it became. Only a few of the added and near atoms have a hole. Most near ones were picked for a bond to an added atom or for the largest change of their potential in our DFT code, so they aren't typical. Each charge has the spin that a search for lower electronic states found in our DFT code, and keeps it with the hole. Of the charges that stayed at the defect, those given are up to three that HSE06 has lowest as the Fermi level crosses the gap of Si₀.₅Ge₀.₅, with the one at its top, and the neutral one of a bare O vacancy. None under −4 was tried, and those over +4 only for some impurities and added protons. The defect's own images are removed by that model too, with static permittivities, and its cell is lined up with the clean stack at the far atoms. The PAW files are Ge_d_GW, H, Hf_sv_GW, O and Si_GW. VASP's warning from BRMIX comes once, as a charged cell's run starts from neutral atoms' densities, and is harmless there. Where mixing didn't settle, a run went on by direct minimisation, and any error from FEXCP is that first try's.", "known_errors": "Against measurements, this study's HSE06 values (r²SCAN's at metals) were off on average by 0.32 eV (28.4%) in 55 shifts of atoms at interfaces or defects (with the right sign in 50 of the 51 of 0.3 eV or more), 0.33 eV (12.1%) in 16 shifts between layers (with the right sign in 16 of the 16 of 0.3 eV or more) and 0.42 eV (42% of a typical shift of 1 eV) in 38 lines counted from another element's or from a metal's Fermi level. Our marks are 25% with nine right signs in ten for each of the first two groups, and 0.5 eV for the third. By those, the first misses. Without GeO₂'s values, whose miss led us to change Ge's PAW file, the first group was 0.29 eV (26.6%) off, and the first misses. 49 more measured values have no calculated one. A measured peak's assignment to a bonding is itself often inferred, and some were measured on another shell, as Ga's and Ge's 3d. Of the shifts in the first two groups, Si's 36 were 0.20 eV (10.8%) off; O's 12 were 0.50 eV (32.1%) off. As a test of the frozen core, HSE06's shifts between gas molecules were set against all-electron ΔSCF in PySCF: Si 2p was, on average over 5 shifts, 0.26 eV (12%) too large; O 1s was, on average over 15 shifts, 0.02 eV (1%) off. In r²SCAN, a cell of twice the area moved six shifts in three clean stacks by up to 0.04 eV (4% of a shift of 1 eV), and a 4 × 4 mesh of k-points by up to 0.01. A shift between two layers includes this model's interface dipole. Its error can only be judged from the band offsets, which have the functional's own error too. In our DFT code's HSE06 its barrier for holes from amorphous HfO₂ into amorphous SiO₂, as a mean over its interfaces, is 0.54 eV (53%) under the median of 2 laboratories' measurements. Over this study's defects the size checks average 0.02, 0.03 and 0.07 eV at charges 0, ±1 and ±2 (about 9, 3 and 6% of the initial-state changes), though far-reaching forms have none. At ±3 and ±4, where few have one, the correction for the defect's images averages 0.4 eV (25%). No higher charge has one, so those are the least sure. ", "notes": ["An unpaired electron splits the lines of the atoms that it lies on, and the values are of the mean.", "No value is given where the far atoms' levels don't move as a lone hole would move them, so that its images can't be removed. That is so in HSE06 for O270 in the clean stack, and in PBEsol for O103 in charge 0.", "A hole and its periodic images can pull an empty level under the filled ones, and the lowest state then has electrons in that level, which sudden photoemission need not put there. Where that happened or was likely, or the run didn't settle, the value is instead that of the state which direct minimisation reaches from the ground state's orbitals, with no empty bands, of which VASP warns. That is so in r²SCAN and PBEsol for O270 in the clean stack, O247 in the clean stack and O142 in the clean stack.", "No value is given where it wasn't run, as r²SCAN's hole had drawn electrons into an empty level. That is so in HSE06 for Si93 in charge 0.", "No value is given where the hole pulls an empty level under the filled ones, and draws electrons into it, which sudden photoemission need not do. That is so in r²SCAN and PBEsol for Si93 in charge 0."], "conventions": "A shift is positive where the binding energy is higher, and counts from a layer's mean line in the clean stack: Si 2p from that of the Si₀.₅Ge₀.₅ and O 1s from that of the amorphous SiO₂ between interfaces 1 and 2. A mean line is that of the layer's regular inner atoms, with their mean initial state and the mean screening of up to three of them. A shift's initial-state part is that of the core's Kohn–Sham level in the ground state, and its final-state part is the rest, which comes from how the hole is screened. Each binding energy is calculated as a difference from the same line in a gas, and put on an absolute scale by the measured Si 2p at 107.3 eV in SiH₄ (as given in Ozaki, arXiv:1607.05544, 2016) and O 1s at 539.9 eV in H₂O (as given in Huang, J. Chem. Theory Comput., 20, 7990, 2024). A shift uses no measured value. The valence edge of Si₀.₅Ge₀.₅ is its bulk's, at the layer's middle in the clean stack, in each functional's own bands, and a crystal's includes spin–orbit coupling. Its distance from this cell's last filled level is our DFT code's, with r²SCAN's for PBEsol. A measurement from the Fermi level is higher by that level's height over the edge. An IAO charge is an atom's charge in our DFT code's intrinsic atomic orbitals, in HSE06, without the hole. Atoms keep their numbers in the clean stack. A depth counts from the plane that divides two layers, which an interface's own atoms can lie on either side of. Interface 1 is the upper (001) face of Si₀.₅Ge₀.₅ under SiO₂. Interface 2 is the first interface of SiO₂ with HfO₂. Interface 3 is the second interface of SiO₂ with HfO₂. Interface 4 is the lower (001) face of Si₀.₅Ge₀.₅ under SiO₂. Added atoms follow the last. A change is an atom's binding energy with the defect, less its own in the clean stack. Places in Å count from the defect's centre, with z across the layers. A size check is what a cell of twice the area, relaxed again, would add to a line's initial-state part, going by the potential at that atom in our DFT code's HSE06. The values don't include it.", "mean_lines_of_the_clean_stack": [{"line": "Si 2p", "layer": "Si₀.₅Ge₀.₅", "inner_atoms": 32, "of_which_a_hole_counts_in_the_mean": 1, "shift_eV": "the zero", "Si 2p binding energy from the valence edge of Si₀.₅Ge₀.₅, eV": {"HSE06": 99.69, "r²SCAN": 99.8, "PBEsol": 100.09}, "standard_deviation_of_their_initial_state_shifts_in_PBEsol_eV": 0.07, "slope_of_the_layer's_initial_state_shifts_along_z_in_PBEsol_eV_per_nm": 0.03, "part of the line that is screening by the other layers, in the continuum model, eV": 0.02}, {"line": "Si 2p", "layer": "amorphous SiO₂ between interfaces 1 and 2", "inner_atoms": 9, "of_which_a_hole_counts_in_the_mean": 3, "shift_eV": {"HSE06": 3.7, "r²SCAN": 3.79, "PBEsol": 3.4}, "Si 2p binding energy from the valence edge of Si₀.₅Ge₀.₅, eV": {"HSE06": 103.39, "r²SCAN": 103.59, "PBEsol": 103.49}, "standard_deviation_of_their_initial_state_shifts_in_PBEsol_eV": 0.22, "slope_of_the_layer's_initial_state_shifts_along_z_in_PBEsol_eV_per_nm": -0.36, "part of the line that is screening by the other layers, in the continuum model, eV": -0.56}, {"line": "O 1s", "layer": "amorphous SiO₂ between interfaces 1 and 2", "inner_atoms": 14, "of_which_a_hole_counts_in_the_mean": 3, "shift_eV": "the zero", "O 1s binding energy from the valence edge of Si₀.₅Ge₀.₅, eV": {"HSE06": 532.53, "r²SCAN": 532.81, "PBEsol": 532.93}, "standard_deviation_of_their_initial_state_shifts_in_PBEsol_eV": 0.16, "slope_of_the_layer's_initial_state_shifts_along_z_in_PBEsol_eV_per_nm": -0.36, "part of the line that is screening by the other layers, in the continuum model, eV": -0.55}, {"line": "O 1s", "layer": "amorphous HfO₂", "inner_atoms": 27, "of_which_a_hole_counts_in_the_mean": 2, "shift_eV": {"HSE06": -1.42, "r²SCAN": -1.46, "PBEsol": -1.39}, "O 1s binding energy from the valence edge of Si₀.₅Ge₀.₅, eV": {"HSE06": 531.11, "r²SCAN": 531.35, "PBEsol": 531.54}, "standard_deviation_of_their_initial_state_shifts_in_PBEsol_eV": 0.23, "slope_of_the_layer's_initial_state_shifts_along_z_in_PBEsol_eV_per_nm": 0.02, "part of the line that is screening by the other layers, in the continuum model, eV": 0.01}, {"line": "Si 2p", "layer": "amorphous SiO₂ between interfaces 3 and 4", "inner_atoms": 8, "of_which_a_hole_counts_in_the_mean": 3, "shift_eV": {"HSE06": 3.88, "r²SCAN": 3.96, "PBEsol": 3.54}, "Si 2p binding energy from the valence edge of Si₀.₅Ge₀.₅, eV": {"HSE06": 103.57, "r²SCAN": 103.76, "PBEsol": 103.63}, "standard_deviation_of_their_initial_state_shifts_in_PBEsol_eV": 0.54, "slope_of_the_layer's_initial_state_shifts_along_z_in_PBEsol_eV_per_nm": -0.12, "part of the line that is screening by the other layers, in the continuum model, eV": -0.57}, {"line": "O 1s", "layer": "amorphous SiO₂ between interfaces 3 and 4", "inner_atoms": 16, "of_which_a_hole_counts_in_the_mean": 3, "shift_eV": {"HSE06": -0.02, "r²SCAN": -0.03, "PBEsol": -0.04}, "O 1s binding energy from the valence edge of Si₀.₅Ge₀.₅, eV": {"HSE06": 532.51, "r²SCAN": 532.78, "PBEsol": 532.89}, "standard_deviation_of_their_initial_state_shifts_in_PBEsol_eV": 0.33, "slope_of_the_layer's_initial_state_shifts_along_z_in_PBEsol_eV_per_nm": -0.12, "part of the line that is screening by the other layers, in the continuum model, eV": -0.56}], "the_same_atoms_in_the_clean_stack": [{"atom": "Si93", "place": "0.5 Å into the Si₀.₅Ge₀.₅ from interface 1", "bonds_angstrom": {"H104": 1.491, "Si82": 2.367, "Ge87": 2.413, "Si92": 2.429}, "iao_charge": 0.09, "Si 2p shift, eV": {"HSE06": 0.19, "r²SCAN": 0.2, "PBEsol": 0.12}, "parts_of_PBEsol's_shift_eV": {"initial_state": -0.1, "final_state": 0.22}}, {"atom": "O103", "place": "1.0 Å into the amorphous SiO₂ from interface 1", "bonds_angstrom": {"Si275": 1.633, "Si92": 1.665}, "bond_angles_degrees": [142], "iao_charge": -0.9, "O 1s shift, eV": {"HSE06": -0.72, "r²SCAN": -0.72, "PBEsol": -0.72}, "parts_of_PBEsol's_shift_eV": {"initial_state": 0.08, "final_state": -0.8}}], "with_the_defect": [{"charge": "0", "net_spin_moment_mu_B": 1, "hirshfeld_spins_in_dft's_HSE06": {"Si93": 0.58}, "Fermi levels at which our DFT code's HSE06 has it lowest of the charges that stayed at the defect, in eV over the valence edge of Si₀.₅Ge₀.₅ where that layer comes nearest, in a gap of 0.74 eV": [0.0, 0.3], "place": "0.6 Å into the Si₀.₅Ge₀.₅ from interface 1", "atoms_with_a_hole": [{"atom": "Si93", "which": "0.0 Å from the defect's centre", "place": "0.6 Å into the Si₀.₅Ge₀.₅ from interface 1", "bonds_angstrom": {"Si82": 2.35, "Ge87": 2.402, "Si92": 2.414}, "bond_angles_degrees": [106, 110, 113], "iao_charge": -0.03, "size_check_eV": 0.0}, {"atom": "O103", "which": "3.4 Å from the defect's centre", "place": "1.0 Å into the amorphous SiO₂ from interface 1", "bonds_angstrom": {"Si275": 1.632, "Si92": 1.664}, "bond_angles_degrees": [142], "iao_charge": -0.9, "O 1s shift, eV": {"HSE06": -0.75, "r²SCAN": -0.78}, "change_eV": {"HSE06": -0.03, "r²SCAN": -0.05}, "size_check_eV": 0.0}], "near_atoms_angstrom": {"Si93": [0.0, 0.0, 0.0], "Si82": [-0.8, 1.79, -1.3], "Ge87": [2.01, -0.89, -0.97], "Si92": [-1.79, -1.62, 0.07], "Ge79": [0.61, -2.23, -2.52], "O103": [-2.54, -1.72, 1.55], "Si74": [-2.13, 0.57, -2.8], "Ge84": [-0.84, -3.54, -1.06], "Ge83": [-3.44, -0.8, -1.41], "Si90": [-2.4, 2.99, -0.08], "O98": [-3.48, 1.88, 0.46], "Si96": [3.22, -2.58, 0.33], "Si77": [0.57, 3.23, -2.57], "Si78": [3.3, 0.43, -2.54], "Ge68": [-0.75, -0.89, -4.03], "O99": [2.01, -3.62, 0.63], "O105": [3.11, 2.7, 1.38]}, "PBEsol's initial-state changes of the near atoms' lines, with no hole, eV": {"Si93 2p": 0.06, "Si82 2p": 0.0, "Ge87 2p": 0.02, "Si92 2p": -0.02, "Ge79 2p": 0.02, "O103 1s": -0.03, "Si74 2p": 0.0, "Ge84 2p": -0.01, "Ge83 2p": -0.01, "Si90 2p": 0.01, "O98 1s": 0.0, "Si96 2p": -0.01, "Si77 2p": -0.01, "Si78 2p": -0.01, "Ge68 2p": 0.0, "O99 1s": -0.01, "O105 1s": -0.02}}, {"charge": "−1", "net_spin_moment_mu_B": 0, "Fermi levels at which our DFT code's HSE06 has it lowest of the charges that stayed at the defect, in eV over the valence edge of Si₀.₅Ge₀.₅ where that layer comes nearest, in a gap of 0.74 eV": [0.3, 0.74], "place": "0.2 Å into the Si₀.₅Ge₀.₅ from interface 1", "atoms_with_a_hole": [{"atom": "Si93", "which": "0.0 Å from the defect's centre", "place": "0.2 Å into the Si₀.₅Ge₀.₅ from interface 1", "bonds_angstrom": {"Si82": 2.402, "Si92": 2.444, "Ge87": 2.456}, "bond_angles_degrees": [96, 99, 101], "iao_charge": -0.27, "Si 2p shift, eV": {"HSE06": -1.18, "r²SCAN": -1.15, "PBEsol": -1.0}, "parts_of_PBEsol's_shift_eV": {"initial_state": -1.04, "final_state": 0.04}, "change_eV": {"HSE06": -1.37, "r²SCAN": -1.35, "PBEsol": -1.13}, "parts_of_PBEsol's_change_eV": {"initial_state": -0.94, "final_state": -0.19}, "size_check_eV": 0.01}, {"atom": "O103", "which": "3.4 Å from the defect's centre", "place": "1.0 Å into the amorphous SiO₂ from interface 1", "bonds_angstrom": {"Si275": 1.62, "Si92": 1.688}, "bond_angles_degrees": [141], "iao_charge": -0.9, "O 1s shift, eV": {"HSE06": -1.24, "r²SCAN": -1.21, "PBEsol": -1.13}, "parts_of_PBEsol's_shift_eV": {"initial_state": -0.35, "final_state": -0.78}, "change_eV": {"HSE06": -0.52, "r²SCAN": -0.49, "PBEsol": -0.41}, "parts_of_PBEsol's_change_eV": {"initial_state": -0.43, "final_state": 0.02}, "size_check_eV": -0.01}], "near_atoms_angstrom": {"Si93": [0.0, 0.0, 0.0], "Si82": [-0.83, 1.56, -1.62], "Si92": [-1.77, -1.66, -0.31], "Ge87": [1.83, -0.98, -1.32], "O103": [-2.62, -1.86, 1.13], "Si90": [-2.46, 2.83, -0.51], "Ge79": [0.57, -2.38, -2.91], "Si74": [-2.18, 0.43, -3.18], "O98": [-3.56, 1.75, 0.05], "Ge84": [-0.93, -3.64, -1.45], "Ge83": [-3.48, -0.95, -1.81], "O105": [3.04, 2.58, 0.97], "Si96": [3.12, -2.69, -0.11], "O101": [-2.03, 3.64, 0.85], "O99": [1.95, -3.78, 0.21], "Si77": [0.47, 3.05, -2.95], "Si78": [3.19, 0.25, -2.91]}, "PBEsol's initial-state changes of the near atoms' lines, with no hole, eV": {"Si93 2p": -0.94, "Si82 2p": -0.4, "Si92 2p": -0.5, "Ge87 2p": -0.44, "O103 1s": -0.43, "Si90 2p": -0.29, "Ge79 2p": -0.33, "Si74 2p": -0.33, "O98 1s": -0.28, "Ge84 2p": -0.33, "Ge83 2p": -0.32, "O105 1s": -0.15, "Si96 2p": -0.3, "O101 1s": -0.2, "O99 1s": -0.27, "Si77 2p": -0.25, "Si78 2p": -0.26}}], "agreement_of_the_functionals_on_the_changes": {"margin": 0.1, "all methods": {"on_each_atom's_sign": {"agree": 2, "disagree": 0, "too_close_to_tell": 1}, "on_each_pair's_order": {"agree": 3, "disagree": 0}}, "r²SCAN against HSE06": {"on_each_atom's_sign": {"agree": 2, "disagree": 0, "too_close_to_tell": 1}, "on_each_pair's_order": {"agree": 3, "disagree": 0}, "mean_difference": 0.01, "mean_absolute_difference_as_percent_of_the_mean_size": 3.6, "mean_absolute_difference_in_changes_between_atoms_as_percent_of_their_mean_size": 3.7}, "PBEsol against HSE06": {"on_each_atom's_sign": {"agree": 2, "disagree": 0}, "on_each_pair's_order": {"agree": 1, "disagree": 0}, "mean_difference": 0.175, "mean_absolute_difference_as_percent_of_the_mean_size": 18.5, "mean_absolute_difference_in_changes_between_atoms_as_percent_of_their_mean_size": 15.3}}, "median minutes for one hole on 32 CPUs, with each functional starting from the last one's orbitals": {"PBEsol": 15.4, "r²SCAN": 11.9, "HSE06": 87.8}, "run_times": ["single points of the ground state in VASP, in PBEsol, then r²SCAN, then HSE06, 3 runs (288 to 289 atoms): 6,518 to 17,710 s each on 32 vCPUs (AMD EPYC).", "single points with a core hole in VASP, in PBEsol, then r²SCAN, then HSE06, 21 runs (288 to 289 atoms): 4,735 to 29,966 s each on 32 vCPUs (AMD EPYC, Intel Xeon).", "single points with a core hole and no empty bands in VASP, from PBEsol's ground state, in PBEsol, then r²SCAN, 3 runs (289 atoms): 1,320 to 2,032 s each on 32 vCPUs (AMD EPYC).", "single points with a core hole in VASP, in PBEsol, then r²SCAN (288 atoms): 3,223 s on 32 vCPUs (AMD EPYC)."]}